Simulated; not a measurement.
{"formula": "Ca2TiVO6", "space_group": "P2_1/m", "property": "band gap", "method": {"name": "HSE06, without phonons or spin–orbit coupling", "program": "dft", "known_error": "In our tests on seven magnetic oxides of Ti or V, HSE06's gap was 0.9 to 2.2 eV wider than the measured one."}, "notes": ["HSE06 can hold up moments and open a false gap in a compound that is really a metal, as many with one d electron or a mixed valence are.", "Coordinates of k are in the reciprocal axes of the conventional cell.", "The remaining notes are on the crystal's structure and ground state.", "r²SCAN+U can choose the wrong magnetic order, or give one to a crystal that really has none.", "A U can give moments to a compound with one d electron that really has none, as it does the metal SrVO₃, and VO₂, whose ions really pair."], "structure": {"cell": {"a": 5.316, "b": 7.618, "c": 5.424, "beta": 90.95}, "sites": [["Ca", "2e", 0.0092, 0.25, 0.5408], ["Ca", "2e", 0.4949, 0.25, 0.0423], ["Ti", "2a", 0, 0, 0], ["V", "2d", 0.5, 0, 0.5], ["O", "2e", 0.5736, 0.25, 0.4828], ["O", "2e", 0.9264, 0.25, 0.9787], ["O", "4f", 0.2167, 0.04, 0.2948], ["O", "4f", 0.2884, 0.0372, 0.7915]], "relaxed_in": "r²SCAN+U (U = 1.4 eV on Ti and 1 eV on V)", "starting_structure": "a calculated one from the Open Quantum Materials Database"}, "values": {"band_gap_eV": 2.1, "gap_type": "indirect", "valence_top_at": "zone-boundary point k = (0.5, 0.5, 0)", "conduction_bottom_at": "Γ", "least_direct_gap_eV": 2.24, "least_direct_gap_at": "zone-boundary point k = (0, 0.5, 0)", "sizes_of_the_largest_moments_within_atomic_spheres_μB": {"V": 0.77}}, "ground_state": {"method": "r²SCAN+U", "program": "dft", "energy_above_hull_meV_per_atom": 10, "band_gap_eV": 0.67, "magnetic_order": "antiferromagnetic"}, "run_times": {"this_property": ["HSE06 single point with band energies (20 atoms, 32 k-points, bands at 3 k-points, spin-polarised): 94 s on 16 vCPUs (AMD EPYC)."]}}